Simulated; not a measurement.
{"formula": "Si", "space_group": "Fd-3m", "property": "point defect", "of": {"defect": "P on Si's site"}, "method": {"name": "HSE06 supercell at one k-point, with the atoms relaxed from where r²SCAN left them after a search in PBEsol, and corrected for its size, with r²SCAN's changes of energy in a larger supercell of 128 atoms", "program": "VASP 6.6.1, with our DFT code for the band gap and the permittivities, and pydefect 0.10.1 for the correction", "known_error": "Twenty donors' levels were 0.13 eV from measured ones on average, but the eight deeper than 0.1 eV were 0.3 off and the worst 1.2; those tests had no larger supercell and no relaxation in the hybrid."}, "notes": ["Charges from +1 to −1 were calculated, in a supercell of 54 atoms whose images lie 11.5 Å apart. There, at one mean-value k-point, away from Γ, VASP relaxed eight defect structures with PBEsol, and then, with r²SCAN, the best at each charge that the defect held. A relaxation stops, often at its first step in the second functional, once it is predicted to gain under 4 meV more in the first or 8 meV in the second, and that gain is counted. One that runs out of steps may have up to 50 meV left. The size correction (after Kumagai and Oba) uses a static permittivity of 11.7.", "A DX centre isn't ruled out, since the search has missed that deep state of charge −1 in other such donors. Only the nearest neighbours are listed, so longer bonds may be left out.", "A shallow level's depth isn't the hybrid's own, since the model takes its mass and permittivity from the study in r²SCAN."], "values": {"host_band_gap_eV": 1.15, "stable_charges": [1, 0], "further_charges_may_be_stable": true, "transition_levels": [{"charges": "+1/0", "above_valence_band_eV": 1.12, "below_conduction_band_eV": 0.03, "kind": "shallow donor"}]}, "measured": ["Measured on Si (Fd-3m): defect level above the valence band 1.056 eV (for P, donor).", "Measured on Si (Fd-3m): defect level below the conduction band 0.044 eV (for P, shallow donor).", "Measured on Si (Fd-3m): defect level below the conduction band 0.045 eV (for P, donor, 0/+)."], "structure": {"origin_choice": 2, "cell": {"a": 5.444}, "sites": [["Si", "8a", 0.125, 0.125, 0.125]], "relaxed_in": "r²SCAN", "starting_structure": "a measured one from the Crystallography Open Database"}, "ground_state": {"method": "r²SCAN", "program": "our DFT code", "energy_above_hull_meV_per_atom": 0, "magnetic_order": "none"}, "notes_on_the_results": {"notes": ["VASP then relaxed the perfect cell and three of the defect's structures in HSE06, on the same lattice. The perfect cell's atoms hardly moved. The valence-band top is the perfect cell's highest level, moved by r²SCAN's step from its k-point to the true top, and the gap of 1.1 eV is HSE06's by our DFT code.", "With r²SCAN, VASP also relaxed the states that are stable or nearly so in a larger supercell, of 128 atoms whose images lie 15.4 Å apart, and corrected them likewise. That changed their energies by −0.02 eV at +1 and −0.05 eV at 0. HSE06 wasn't run in that cell, and its energies at those charges are given the same changes.", "As the Fermi level rises through the gap, the defect's charge goes from +1 to 0. (+1/0) is shallow: no deeper state of its electron was found, and a hydrogen-like model with a calculated band mass of 0.28 free-electron masses binds it by roughly 0.028 eV. No negative state was found to be stable in the gap (though the crossing (+1/−1) lies only 0.29 eV inside the conduction band).", "Counting from the valence-band top, the study from r²SCAN's energies, in the same gap, has (+1/0) shallow, about 0.028 eV from the conduction-band bottom by a hydrogen-like model.", "At a charge of +1, it has 4 Si at 2.36 Å, where Si had 4 Si at 2.36 Å.", "The defect's own relaxation in HSE06 gained 0.00 eV at +1, 0.00 eV at 0 and 0.00 eV at −1.", "The remaining notes are on the crystal's structure and ground state.", "At its size, the gap in r²SCAN is typically 20 to 40% too narrow, by our tests, and can be under half the real one."]}, "run_times": {"this_property": ["Our DFT code, r²SCAN single point (2 atoms, 6×6×6 k-mesh): 5 s on 4 vCPUs (Intel Xeon).", "Our DFT code, HSE06 single point with band energies (2 atoms, 7×7×7 k-mesh, bands at 3 k-points): 4 s on 16 vCPUs (Intel Xeon).", "Our DFT code, r²SCAN single point with band energies (2 atoms, 432 k-points, bands at 4 k-points): 5 s on 4 vCPUs (Intel Xeon).", "Our DFT code, r²SCAN DFPT Γ-point phonons, permittivity and Born charges with their ground state (2 atoms, 7×7×7 k-mesh, 12×12×12 k-mesh for the density and further k-points of its own for the field's response): 14 s on 4 vCPUs (Intel Xeon).", "pydefect, finite-size charge corrections, 11 runs: 2 to 3 s each on 4 vCPUs (AMD EPYC), summing to 27 s.", "Its runs, timed or not, include those on the perfect crystal, and the semilocal search for the defect's structures."]}}